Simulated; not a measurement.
{"formula": "HoH2", "space_group": "Fm-3m", "property": "surface energy and work function", "of": {"face": "(1 0 0)", "terminations": ["Ho, with 2 H at 1.29 Å beneath it as cut", "2 H, with Ho at 1.29 Å beneath it as cut"]}, "method": {"name": "r²SCAN on a slab", "program": "our DFT code", "known_error": "In our r²SCAN tests, work functions were 0.2 eV too low on average and up to 0.7 (37 faces of 16 crystals), and five elements' mean surface energies within 21% of measurement; compounds' are untested."}, "notes": ["The surface stress is rough: in our test on one face of a metal, it went from 0.8 to 1.9 N/m with the mesh and the thickness.", "The cut breaks 30.3 Ho–H (2.23 Å) and 30.3 Ho–Ho (3.63 Å) bonds per nm², for the two new faces together.", "The slab's two sides differ, so its energy and stress are their means, and any pair of numbers is in the order of the terminations.", "The slab is bare and stoichiometric. A learned potential (PET-OMat) chose its cut and starting positions, from which r²SCAN relaxed it, with its middle held. A reconstruction may have been missed, and no other thickness was tried.", "The remaining notes are on the crystal's structure and ground state.", "Ho is calculated as trivalent, with its 4f electrons held in the core, so their moment and levels are left out. Its PAW file is pslibrary's, regenerated with an added f projector that was set by agreement with VASP."], "structure": {"cell": {"a": 5.139}, "sites": [["Ho", "4a", 0, 0, 0], ["H", "8c", 0.25, 0.25, 0.25]], "relaxed_in": "r²SCAN", "starting_structure": "a measured one from the Crystallography Open Database", "slab": {"atoms": 18, "thickness_A": 15.4, "surface_cell": {"a": 3.63, "b": 3.63, "gamma": 90.0}}}, "values": {"mean_surface_energy_J_per_m2": 1.95, "work_function_eV": [3.91, 5.24], "mean_tensile_surface_stress_averaged_over_directions_N_per_m": 0.0, "outer_atoms_move_out_from_slab_middle_A": [{"Ho": -0.12}, {"H": -0.11}]}, "ground_state": {"method": "r²SCAN", "program": "our DFT code", "energy_above_hull_meV_per_atom": 0, "magnetic_order_without_4f_moments": "none"}, "notes_on_the_results": {"notes": ["Another cut of this face gives 2.06 J/m²."]}, "run_times": {"this_property": ["The learned potential PET-OMat, first guess at the structure, which DFT may not use (3 atoms): 7 s on 4 vCPUs (AMD EPYC).", "The learned potential PET-OMat, screening and relaxations of candidate slabs, 3 runs (at most 112 atoms): from 31 s (1 face) to 3.1 min (7 faces) on 16 vCPUs (AMD EPYC), summing to 4.2 min.", "Our DFT code, r²SCAN relaxation in a fixed cell, 5 runs (cell with vacuum): from 10 s (15 atoms, 100 k-points, 5 steps) to 46 s (54 atoms, 40 k-points, 5 steps) on 16 vCPUs (AMD EPYC), summing to 1.9 min.", "Our DFT code, r²SCAN single point, 7 runs: from 18 s (15 atoms, 225 k-points, cell with vacuum) to 55 s (6 atoms, 3,240 k-points) on 4 vCPUs (AMD EPYC), summing to 3.7 min.", "Our DFT code, r²SCAN single point, 3 runs (cell with vacuum): from 18 s (27 atoms, 165 k-points) to 65 s (54 atoms, 90 k-points) on 16 vCPUs (AMD EPYC), summing to 1.7 min.", "Together these used 2.3 vCPU-hours.", "These runs were for 5 cuts of its faces together."]}}